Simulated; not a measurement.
{"formula": "K3CdF7", "space_group": "Cm", "property": "magnetic ground state among collinear orders", "method": {"name": "r²SCAN", "program": "dft", "known_error": "On insulators without a U in our tests, it told rightly whether a magnet has a net moment or is an antiferromagnet in 124 of 135, missed measured ordered moments by 0.4 μB on average, and gave an order to 9 of 22 that really have none. Its competing phases and elements may have used any of our builds. Put on one zero, their energies agreed within 0.13 meV per atom in nine of ten, but about one magnetic run in fifty ended in another state."}, "notes": ["The moments are spins alone, and a site's is that within a sphere whose radius is about 0.4 of its atom's shortest bond.", "A label such as F4 counts that element's sites, in the structure's order.", "Where the moments lie on non-metals, the gap in r²SCAN can be far narrower than a hybrid functional's."], "caution": "Some of these results are doubtful; see the notes after them.", "structure": {"cell": {"a": 8.762, "b": 9.276, "c": 6.479, "beta": 129.86}, "sites": [["K", "2a", 0, 0, 0], ["K", "4b", 0.0048, 0.2763, 0.5668], ["Cd", "2a", 0.577, 0, 0.1447], ["F", "2a", 0.3861, 0, 0.2434], ["F", "2a", 0.6564, 0, 0.8944], ["F", "2a", 0.8833, 0, 0.5209], ["F", "4b", 0.1096, 0.2464, 0.2581], ["F", "4b", 0.3938, 0.2133, 0.876]], "relaxed_in": "r²SCAN", "starting_structure": "a calculated one from the Alexandria database"}, "values": {"magnetic_order": "antiferromagnetic", "kind_of_order_is_decided_in_this_method": true, "net_moment_μB_per_formula_unit": 0.0, "site_moments_μB": {"F4": [0.47, -0.47], "F5": [0.48, -0.48]}, "list_of_orders": [{"order": "the ground state's order (spins opposed in all of the F4–F5 pairs at 3.09 Å, all of the F5–F5 pairs at 3.96 Å and all of the F4–F4 pairs at 4.38 Å)", "energy_meV_per_magnetic_atom": -2.3}, {"order": "spins opposed in all of the F4–F5 pairs at 3.09 Å, none of the F5–F5 pairs at 3.96 Å and all of the F4–F4 pairs at 4.38 Å", "energy_meV_per_magnetic_atom": -2.3}, {"order": "spins opposed in all of the F4–F5 pairs at 3.09 Å, all of the F5–F5 pairs at 3.96 Å and none of the F4–F4 pairs at 4.38 Å", "energy_meV_per_magnetic_atom": -2.3}, {"order": "parallel spins", "energy_meV_per_magnetic_atom": 0}]}, "ground_state": {"method": "r²SCAN", "program": "dft", "energy_above_hull_meV_per_atom": 68}, "notes_on_the_results": {"notes": ["By their coarse meshes of k-points, the list's energies can be several meV off.", "Spins are parallel out to 1.96 Å, and opposed in all of the F4–F5 pairs at 3.09 Å and in all of the F5–F5 pairs at 3.96 Å. The spins form (110) layers 1.0 to 1.7 Å apart, two up and two down.", "This is the lowest state found from 18 collinear starts. The list's distances and energies, per magnetic atom, are from rougher runs with fewer k-points, on the structure relaxed from parallel spins. With the full k-points, and relaxed only where that promised a gain, this state lies 2.2 meV per magnetic atom below parallel spins. Relaxing this order promised next to no gain, so its structure is the one to which the parallel start relaxed. In rougher runs, whose k-points may differ, another magnetic order lies only 2.3 meV per magnetic atom above the one that is given, and has a gap in r²SCAN that is about 0.3 eV narrower. The list leaves out further states, from −2.3 up. The atoms that count as magnetic here are 4/7 of the F."]}}